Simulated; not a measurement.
{"material": "amorphous SiO₂/largely crystalline HfO₂ with an oxide layer of 75% Mg and 25% V", "family": "dipole layers between amorphous silica and largely crystalline hafnia", "design": {"dopant": "V", "codopant": "Mg", "share": 75}, "added_cations_1e14_per_cm2": {"Mg": 5.44, "V": 1.81}, "method": "Learned potentials made this structure. NEP89 quenched the two films, and PET-MAD relaxed them, and then, with every mass set to 25 u, melted the middle of the stack at 5000 K, held it at 3200 K for 4.5 ps, cooled it to 1400 K in 9 ps and then to 100 K, and relaxed it. r²SCAN at 500 eV (PAW, Γ point, dipole correction) then relaxed it for up to 12 steps, towards 0.12 eV/Å. Atoms tagged 0 stayed where the potentials put them, and those tagged 2 moved as one body. The undoped stacks' and crystalline oxides' values were calculated beforehand in the DFT code, with the same PAW files. A threshold shift is the vacuum step of a blank, which is the same stack with a layer of HfO₂, less this stack's.", "check_against_measurements": "This method missed its check: for six elements, differences between mean shifts were 0.32 V off, where 0.25 was allowed and predicting no change gives 0.44. That supports a large change's direction, and not its size. The other quantities are unchecked. No measured shift was compared for V.", "limits": "There is no silicon channel, gate metal or fixed charge, and the layer was put at the interface by hand. The potentials have no explicit long-range electrostatics. PET-MAD's energies favour large dipoles more than r²SCAN's do, so it probably exaggerates differences between layers. The slab's free faces can set its gap. The melt's height is fixed by an assumed volume for each oxide, which the added thickness mostly repeats.", "note": "This is one small glass. Its step scatters from glass to glass by 0.6 to 1.2 V, depending on the layer, so only the mean of many is a prediction. A state's shares are as the DFT code divides it among the atoms, and another division would give other shares.", "zero_of_the_shifts": "The blank only adds HfO₂ to HfO₂, which should shift nothing, yet its vacuum step lies 0.26 ± 0.05 V from that of the stack with no layer, for an unknown cause. So the zero of these shifts is unsure by about that much, and those from the blank were mostly more negative than the measured ones.", "threshold_shift_of_all_cells_V": {"mean": -0.298, "standard_error": 0.081, "cells": 127, "mean_from_the_stack_with_no_layer": -0.029}, "r2SCAN": {"vacuum_step_hafnia_less_silica_eV": -0.858, "slab_gap_eV": 2.461, "highest_filled_state_shares": {"Si": 0.0, "O": 0.95, "Hf": 0.05, "Mg": 0.0, "V": 0.0}, "lowest_empty_state_shares": {"Si": 0.0, "O": 0.27, "Hf": 0.02, "Mg": 0.01, "V": 0.7}, "threshold_shift_V": -0.743, "largest_force_left_eV_per_angstrom": 0.169, "dopants": {"Mg": {"effective_coordination_number": 3.92, "oxygen_bond_angstrom": 2.025, "share_of_its_oxygens_on_Si": 0.48, "share_of_its_oxygens_on_Hf": 0.71}, "V": {"effective_coordination_number": 4.03, "oxygen_bond_angstrom": 1.74, "share_of_its_oxygens_on_Si": 0.22, "share_of_its_oxygens_on_Hf": 0.56}}, "Si_O_Si_bridges": 42, "oxygens_on_one_Si": 13, "O_O_bonds": 0}, "structure_from_the_learned_potentials": {"cell_angstrom": [10.5, 10.5, 29.0], "elements": "Si Si Si Si O Si O O O O O O O O Si O Si O O O O Si Si O Si O Si Si O Si O Si O O Si O O Si Si O Si O O O Si O Si O O O O O O O O Si O O O Si O O O O O O Si O O O Si O O O O Hf Hf Hf O O Hf O Hf O Hf O O Hf O O Hf Hf O O Hf Hf O O Hf Hf O O O O Hf O O Hf O Hf O O Hf O O O O O O O Hf O O O O Hf Hf O O O O O Hf Hf O O O O O O O O Hf Hf Mg V O O O Mg V Mg O O O O O Mg Mg O Mg O O", "tags": "1011010101001010100110011001000000101001000111001101111100101101010111101222222221111221111221211111112211122121212122121112112122111222121222221111111111111111111", "positions_angstrom": [[6.409, 9.247, 16.19], [0.029, 0.477, 6.472], [4.503, 1.179, 11.331], [2.152, 2.226, 10.167], [0.359, 4.674, 5.833], [8.188, 3.609, 11.745], [9.82, 3.483, 7.855], [7.574, 2.385, 12.5], [0.684, 6.24, 8.043], [7.98, 7.849, 11.937], [0.181, 1.954, 5.821], [3.672, 9.9, 8.125], [0.127, 7.488, 10.249], [10.15, 7.222, 5.844], [4.503, 3.786, 9.773], [7.643, 7.976, 5.922], [10.342, 6.133, 9.413], [6.54, 6.491, 7.72], [8.519, 3.264, 5.552], [4.686, 10.317, 10.467], [1.408, 8.791, 12.16], [5.299, 6.483, 8.732], [2.772, 0.63, 7.523], [3.59, 4.748, 14.507], [8.092, 9.494, 11.738], [7.267, 3.893, 7.775], [9.726, 9.904, 8.993], [2.082, 4.98, 13.961], [4.418, 3.445, 8.224], [9.18, 8.419, 6.349], [9.658, 9.838, 5.673], [4.358, 3.107, 6.653], [4.987, 6.878, 5.642], [2.139, 1.494, 8.751], [0.577, 3.906, 11.546], [1.559, 10.446, 6.681], [3.147, 8.643, 14.245], [0.732, 6.16, 6.413], [6.57, 6.749, 6.132], [5.216, 7.977, 9.377], [3.713, 6.039, 6.304], [9.44, 8.628, 7.968], [3.912, 6.239, 7.908], [5.166, 2.539, 10.632], [4.094, 9.153, 9.511], [2.037, 6.539, 13.503], [8.556, 4.02, 8.73], [9.779, 0.637, 7.917], [5.81, 10.059, 14.921], [0.423, 8.449, 14.502], [2.232, 6.563, 5.911], [0.674, 2.516, 10.73], [5.262, 5.245, 9.857], [8.907, 10.056, 13.059], [8.362, 3.303, 10.161], [1.266, 8.611, 10.566], [7.074, 5.351, 5.482], [8.817, 5.601, 9.053], [9.713, 3.743, 12.464], [9.993, 3.36, 6.244], [0.427, 5.064, 10.477], [2.88, 1.337, 11.291], [3.708, 4.437, 5.956], [0.677, 9.879, 9.741], [3.584, 1.677, 6.564], [1.764, 4.064, 12.628], [7.146, 3.866, 6.15], [2.918, 3.687, 10.164], [2.776, 8.365, 10.052], [8.661, 9.866, 10.235], [1.714, 8.138, 13.621], [5.812, 2.971, 5.92], [9.482, 4.249, 18.594], [0.705, 6.638, 23.466], [7.708, 6.637, 23.458], [4.208, 0.019, 21.988], [5.957, 2.683, 23.088], [7.708, 0.02, 21.99], [5.957, 4.154, 21.696], [9.46, 6.682, 21.503], [9.457, 2.683, 23.095], [8.261, 0.991, 15.162], [5.998, 4.014, 19.036], [1.93, 5.307, 17.533], [9.682, 9.944, 14.984], [5.959, 6.681, 21.503], [9.458, 4.154, 21.704], [2.504, 6.17, 19.183], [2.492, 7.999, 18.599], [7.859, 6.393, 14.444], [6.883, 0.931, 13.63], [7.708, 5.268, 21.985], [7.704, 3.831, 23.516], [0.941, 2.736, 19.482], [0.708, 5.27, 21.991], [7.543, 6.539, 16.538], [9.495, 6.271, 17.099], [8.068, 8.918, 16.066], [0.166, 4.577, 16.939], [2.611, 1.704, 19.463], [3.073, 1.385, 15.224], [4.324, 2.845, 19.438], [2.454, 1.434, 21.506], [2.456, 9.407, 21.704], [9.414, 2.418, 19.482], [0.405, 10.133, 16.658], [4.219, 0.225, 19.869], [0.706, 0.021, 21.991], [5.959, 1.431, 21.505], [7.63, 2.456, 16.41], [2.454, 6.685, 21.507], [6.069, 2.368, 17.72], [4.208, 5.269, 21.987], [7.509, 5.486, 19.902], [4.209, 6.636, 23.461], [9.926, 8.359, 18.857], [9.456, 9.405, 21.699], [4.208, 3.828, 23.514], [4.498, 5.637, 19.606], [5.958, 9.403, 21.699], [5.991, 1.01, 19.284], [7.607, 10.491, 19.894], [0.425, 1.122, 14.7], [0.707, 1.388, 23.466], [0.856, 4.569, 14.921], [9.287, 6.375, 19.243], [2.457, 2.682, 23.091], [0.926, 0.14, 19.893], [7.706, 9.079, 23.516], [0.704, 9.08, 23.517], [0.661, 5.789, 19.898], [7.476, 7.501, 18.371], [1.094, 9.38, 18.429], [2.456, 7.933, 23.092], [4.208, 9.078, 23.515], [0.708, 3.831, 23.518], [5.772, 7.703, 16.057], [7.708, 1.388, 23.465], [6.64, 4.944, 17.274], [4.207, 1.386, 23.46], [2.458, 4.155, 21.702], [9.457, 1.434, 21.509], [5.958, 7.931, 23.088], [9.456, 7.932, 23.089], [10.173, 2.986, 14.355], [7.232, 6.553, 12.881], [8.841, 1.5, 17.842], [4.798, 1.179, 12.941], [6.184, 2.459, 14.931], [4.357, 6.999, 14.605], [1.592, 1.18, 16.164], [3.983, 10.386, 14.277], [7.466, 5.034, 11.995], [5.624, 6.838, 13.106], [1.142, 2.655, 16.718], [2.389, 0.573, 17.717], [7.361, 2.783, 19.819], [4.342, 2.904, 14.682], [6.079, 6.953, 19.613], [6.293, 10.028, 17.61], [8.212, 9.409, 18.367], [6.688, 10.195, 12.012], [9.066, 3.692, 15.81]]}, "structure_after_r2SCAN": {"cell_angstrom": [10.5, 10.5, 29.0], "elements": "Si Si Si Si O Si O O O O O O O O Si O Si O O O O Si Si O Si O Si Si O Si O Si O O Si O O Si Si O Si O O O Si O Si O O O O O O O O Si O O O Si O O O O O O Si O O O Si O O O O Hf Hf Hf O O Hf O Hf O Hf O O Hf O O Hf Hf O O Hf Hf O O Hf Hf O O O O Hf O O Hf O Hf O O Hf O O O O O O O Hf O O O O Hf Hf O O O O O Hf Hf O O O O O O O O Hf Hf Mg V O O O Mg V Mg O O O O O Mg Mg O Mg O O", "tags": "1011010101001010100110011001000000101001000111001101111100101101010111101222222221111221111221211111112211122121212122121112112122111222121222221111111111111111111", "positions_angstrom": [[6.228, 9.462, 16.059], [0.029, 0.477, 6.472], [4.815, 1.082, 11.282], [2.29, 2.163, 10.212], [0.359, 4.674, 5.833], [8.268, 3.915, 11.735], [9.82, 3.483, 7.855], [7.762, 2.846, 12.781], [0.684, 6.24, 8.043], [7.401, 8.323, 11.829], [0.181, 1.954, 5.821], [3.672, 9.9, 8.125], [0.097, 7.441, 10.301], [10.15, 7.222, 5.844], [4.585, 3.757, 9.772], [7.643, 7.976, 5.922], [10.353, 6.115, 9.398], [6.54, 6.491, 7.72], [8.519, 3.264, 5.552], [4.742, 10.116, 10.516], [1.368, 8.922, 12.101], [5.299, 6.483, 8.732], [2.772, 0.63, 7.523], [3.435, 5.065, 14.622], [7.808, 9.905, 11.592], [7.267, 3.893, 7.775], [9.726, 9.904, 8.993], [1.958, 5.211, 13.962], [4.418, 3.445, 8.224], [9.18, 8.419, 6.349], [9.658, 9.838, 5.673], [4.358, 3.107, 6.653], [4.987, 6.878, 5.642], [2.139, 1.494, 8.751], [0.745, 3.989, 11.492], [1.559, 10.446, 6.681], [2.983, 8.912, 14.252], [0.732, 6.16, 6.413], [6.57, 6.749, 6.132], [5.203, 7.957, 9.356], [3.713, 6.039, 6.304], [9.44, 8.628, 7.968], [3.912, 6.239, 7.908], [5.327, 2.511, 10.531], [4.057, 9.099, 9.496], [1.863, 6.783, 13.58], [8.556, 4.02, 8.73], [9.779, 0.637, 7.917], [5.696, 10.29, 14.775], [0.224, 8.766, 14.388], [2.232, 6.563, 5.911], [0.857, 2.487, 10.903], [5.305, 5.24, 9.842], [8.512, 10.362, 13.004], [8.335, 3.37, 10.2], [1.245, 8.583, 10.545], [7.074, 5.351, 5.482], [8.817, 5.601, 9.053], [9.827, 4.055, 12.328], [9.993, 3.36, 6.244], [0.58, 4.983, 10.27], [3.126, 1.225, 11.172], [3.708, 4.437, 5.956], [0.662, 9.841, 9.713], [3.584, 1.677, 6.564], [1.882, 4.339, 12.58], [7.146, 3.866, 6.15], [3.021, 3.647, 10.22], [2.731, 8.291, 9.999], [8.609, 10.019, 10.178], [1.568, 8.387, 13.617], [5.812, 2.971, 5.92], [9.244, 4.522, 18.454], [0.443, 6.859, 23.313], [7.446, 6.858, 23.306], [3.946, 0.24, 21.835], [5.695, 2.904, 22.936], [7.446, 0.242, 21.837], [5.695, 4.375, 21.543], [9.198, 6.903, 21.35], [9.195, 2.904, 22.942], [8.073, 1.298, 15.188], [5.726, 4.24, 18.922], [1.719, 5.56, 17.378], [9.445, 10.224, 14.894], [5.697, 6.902, 21.35], [9.196, 4.375, 21.552], [2.258, 6.42, 19.039], [2.242, 8.236, 18.434], [7.697, 6.8, 14.259], [6.739, 1.341, 13.634], [7.446, 5.49, 21.833], [7.442, 4.052, 23.363], [0.695, 2.986, 19.397], [0.446, 5.492, 21.838], [7.356, 6.731, 16.387], [9.298, 6.538, 16.949], [7.886, 9.167, 15.975], [-0.05, 4.843, 16.795], [2.353, 1.932, 19.324], [2.861, 1.681, 15.148], [4.044, 3.091, 19.321], [2.192, 1.655, 21.353], [2.194, 9.628, 21.552], [9.172, 2.718, 19.405], [0.131, 10.427, 16.547], [3.958, 0.455, 19.716], [0.444, 0.242, 21.839], [5.697, 1.652, 21.353], [7.428, 2.823, 16.395], [2.192, 6.906, 21.355], [5.786, 2.598, 17.604], [3.946, 5.49, 21.834], [7.247, 5.722, 19.751], [3.947, 6.857, 23.309], [9.68, 8.588, 18.71], [9.194, 9.626, 21.547], [3.946, 4.05, 23.361], [4.253, 5.878, 19.434], [5.696, 9.624, 21.546], [5.738, 1.221, 19.144], [7.348, 10.693, 19.746], [0.2, 1.384, 14.566], [0.445, 1.609, 23.314], [0.679, 4.719, 14.804], [9.049, 6.6, 19.114], [2.195, 2.904, 22.939], [0.68, 0.354, 19.743], [7.444, 9.3, 23.363], [0.442, 9.302, 23.364], [0.42, 6.028, 19.743], [7.232, 7.69, 18.196], [0.84, 9.612, 18.28], [2.194, 8.154, 22.94], [3.946, 9.299, 23.363], [0.446, 4.052, 23.366], [5.601, 7.914, 15.909], [7.446, 1.609, 23.312], [6.493, 5.083, 17.095], [3.945, 1.608, 23.308], [2.196, 4.376, 21.55], [9.195, 1.655, 21.356], [5.696, 8.152, 22.936], [9.194, 8.153, 22.936], [9.841, 3.206, 14.206], [7.004, 6.841, 12.731], [8.609, 1.827, 17.768], [4.756, 1.348, 12.932], [5.994, 2.786, 14.881], [4.148, 7.194, 14.561], [1.346, 1.438, 16.044], [3.824, 10.675, 14.22], [7.544, 5.367, 11.873], [5.387, 6.847, 13.019], [0.866, 2.874, 16.66], [2.149, 0.792, 17.574], [7.095, 3.028, 19.695], [4.136, 3.225, 14.836], [5.828, 7.194, 19.466], [6.044, 10.227, 17.475], [7.967, 9.605, 18.232], [6.606, 11.014, 11.646], [8.842, 4.033, 15.668]]}, "run_times": ["melt and quench of 2 cells with the learned potential PET-MAD, 64 runs (163 atoms): 3,228 to 6,364 s each on 4 vCPUs (AMD EPYC, Intel Xeon).", "r²SCAN relaxation, 128 runs (163 atoms): 107 to 753 s each on 16 vCPUs (AMD EPYC, Intel Xeon).", "HSE06 single point, 4 runs (163 atoms): 547 to 902 s each on 16 vCPUs (AMD EPYC, Intel Xeon)."]}